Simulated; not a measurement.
{"formula": "Ti8NiPd3", "space_group": "P4/mmm", "property": "optical response and colour of a metal", "method": {"name": "r²SCAN", "program": "dft", "known_error": "In our tests on 21 metals, its reflectance near 633 nm missed the measured one by 4 percentage points in the median, but by 19 to 28 in copper, TiN and AuAl₂, and in an earlier test by 38 in VN."}, "notes": ["The spectrum is that of independent particles, without local fields or spin–orbit coupling. The free electrons' damping isn't calculated, but taken as 0.1 eV. The transitions between bands are smeared by 0.1 eV, and their lifetimes, which would smooth peaks and dips, are left out.", "A reflectance is a flat surface's at normal incidence, and the colour is that of its mirror reflection in daylight. They and ε are means over polarisations. The film is free-standing and has that mean ε, and the sunlight is AM1.5G. The sphere is far smaller than the wavelength, and a value for a range is a mean over photon energy.", "The lowest plasmon is taken as the first energy at which ε₁ rises through zero with an ε₂ under 2, or under 5 if that zero is sharp. The strongest peak of energy loss can lie far higher. Over 8 eV ε₁ often grazes zero, so the plasmon can be many eV wide, and another zero could have counted. Its energy hasn't been tested against measurement."], "structure": {"cell": {"a": 3.07, "c": 19.826}, "sites": [["Ti", "2g", 0, 0, 0.1619], ["Ti", "2g", 0, 0, 0.3291], ["Ti", "2h", 0.5, 0.5, 0.0745], ["Ti", "2h", 0.5, 0.5, 0.4165], ["Ni", "1a", 0, 0, 0], ["Pd", "1b", 0, 0, 0.5], ["Pd", "2h", 0.5, 0.5, 0.2457]], "relaxed_in": "r²SCAN", "starting_structure": "a guess, made by putting other elements into another crystal's structure, and relaxing or resizing it with learned potentials"}, "values": {"unscreened_plasma_energy_of_free_electrons_eV": 4.17, "least_unscreened_plasma_energy_over_polarisations_eV": 3.17, "polarisation_of_plasmon_and_onset": "across c", "lowest_plasmon_eV": 11.23, "interband_onset_eV": null, "reflectance_percent": {"450 nm": 56, "550 nm": 60, "633 nm": 61, "650 nm": 61}, "permittivity_at_633_nm": {"ε1": -4.9, "ε2": 26}, "interband_ε2": {"0.5 eV": 42, "0.75 eV": 41, "1 eV": 40, "1.25 eV": 37, "1.5 eV": 38, "2 eV": 25, "3 eV": 12, "5 eV": 11}, "plasmonic_quality_−ε1/ε2_at_633_nm": 0.19, "colour_CIELAB": {"L*": 82, "a*": -1, "b*": 4, "C*": 4}, "sunlight_absorbed_by_an_opaque_piece_percent": 39, "daylight_through_a_10_nm_film_percent": 19, "width_of_hyperbolic_range_eV": 0.0, "absorption_of_a_small_sphere_in_water_um2_per_um3": {"400 to 700 nm": 15, "700 to 1350 nm": 3.9}, "mean_interband_ε2_from_800_to_2500_nm": 39}, "ground_state": {"method": "r²SCAN", "program": "dft", "energy_above_hull_meV_per_atom": 3, "magnetic_order": "none"}, "notes_on_the_results": {"notes": ["The free electrons' plasma energy is 4.17 eV (4.6 across c and 3.2 along c). The plasmon is given for light polarised across c, where the crystal conducts best. That polarisation's ε₁ first rises through zero at 0.69 eV, but with an ε₂ of 41 that is too damped to count as a plasmon. The lowest zero that is sharp, or has little loss, is the plasmon at 11.23 eV.", "For light polarised across c, the ε₂ of the transitions between bands is already over 1 at 0.3 eV, the lowest energy that is looked at, so no onset is given. A clear window, in which it stays under 1 just above the plasmon, is looked for only where the plasmon lies under 5 eV.", "At 633 nm, by axis, ε is −8.7 + 29i across c and 2.8 + 20i along c. Depending on the polarisation, it reflects 65% across c and 51% along c, a contrast of 14 points.", "The absorption of a small sphere of it in water has no strong, clear peak between 0.5 and 5 eV, but rises to 47 μm² per μm³ by 5 eV. The sphere's plasmon needs ε₁ near −3.5 and a small ε₂.", "From 1.81 eV to 2.50 eV, ε₁ is negative for one polarisation and positive for another, and that is the widest of several such stretches. But to count as hyperbolic it has to be larger in size than ε₂ in both, and no such range is 0.05 eV wide. Within that stretch it comes nearest at 2.00 eV, where ε is −9.0 + 28i across c and 3.0 + 20i along c."]}, "run_times": {"this_property": ["r²SCAN single point with independent-particle optics (12 atoms, 392 k-points, 205 bands, k·p interpolation between the k-points): 2.8 min on 4 vCPUs (AMD EPYC)."]}}